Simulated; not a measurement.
{"formula": "TlTiF5", "space_group": "Imma", "property": "relaxed structure and formation energy", "method": {"name": "r²SCAN", "program": "our DFT code", "known_error": "On oxides and halides in our tests, it missed measured formation enthalpies by 0.07 eV per atom and volumes by 1% on average. Its competing phases and elements may have used any of our builds. Put on one zero, their energies agreed within 0.13 meV per atom in nine of ten, but about one magnetic run in fifty ended in another state."}, "notes": ["A learned potential took the relaxation's first steps, and DFT finished it. No distortion of lower symmetry was looked for, except any that an order of spins or orbitals brings, so the crystal may be unstable against one.", "The values with spin–orbit coupling rest on a further run, with no atom moved. All the others leave it out. In our tests on six compounds, our DFT code and VASP differed by 0.01 eV per atom on average in the coupling's effect on the formation energy.", "The hull is built from a list of measured and predicted phases of these elements, in the same method. Most of those were relaxed by a learned potential and then loosely by DFT, which in a few left the potential's cell as it was.", "In our tests the cohesive energies of 22 transition metals missed by 0.4 eV per atom on average, and a compound carries its elements' errors in proportion.", "Without spin–orbit coupling, which lowers free atoms of Tl, Pb, Bi and Po, the cohesive energy is too high.", "A label such as F1 counts that element's sites, in the structure's order.", "The formation energy is relative to hcp Tl, ω-Ti (lower in r²SCAN than its usual form) and F₂ molecules.", "The gap of a halide in r²SCAN is typically 25 to 35% too narrow, by our tests."], "values": {"formation_energy_eV_per_atom": -3.221, "energy_above_hull_meV_per_atom": 23, "cohesive_energy_eV_per_atom": 4.82, "band_gap_eV": 3.31, "gap_is_direct": false, "least_direct_gap_eV": 3.34, "density_g_per_cm3": 4.78, "volume_Å3_per_atom": 17.24, "magnetic_order": "none", "formation_energy_with_spin_orbit_eV_per_atom": -3.191, "band_gap_with_spin_orbit_eV": 3.3, "least_direct_gap_with_spin_orbit_eV": 3.33, "dimensions_of_bonding": 3, "is_polar": false, "nearest_neighbours_Å": {"Ti–F": 1.84, "Tl–F": 2.76}, "neighbours": {"Tl": "8 F (2 at 2.76, 4 at 2.88 and 2 at 3.04 Å) [1 more F at 3.40 Å]", "Ti": "6 F (4 at 1.84 and 2 at 1.96 Å) [TiF₆ octahedron]", "F1": "2 Ti at 1.96 Å (156° apart)", "F2": "1 Ti at 1.84 Å and 2 Tl at 2.88 Å", "F3": "1 Ti at 1.84 Å and 2 Tl at 2.76 and 3.04 Å"}, "shortest_distances_of_other_pairs_Å": {"Ti–Ti": 3.83, "Tl–Tl": 3.84}, "lowest_mixture_of_other_formulas": [{"formula": "TlTi2F9", "space_group": "C2/c", "share_of_atoms": 0.571, "formation_energy_eV_per_atom": -3.422, "structure_is_from": "our own calculations"}, {"formula": "Tl2TiF6", "space_group": "P-3m1", "share_of_atoms": 0.429, "formation_energy_eV_per_atom": -2.999, "structure_is_from": "the Materials Project"}], "energy_above_that_mixture_meV_per_atom": 20}, "structure": {"cell": {"a": 7.669, "b": 7.974, "c": 7.892}, "sites": [["Tl", "4e", 0, 0.25, 0.7337], ["Ti", "4c", 0.25, 0.25, 0.25], ["F", "4e", 0, 0.25, 0.3023], ["F", "8g", 0.25, 0.0192, 0.25], ["F", "8i", 0.2033, 0.25, 0.0217]], "relaxed_in": "r²SCAN", "before_relaxation": {"source": "a calculated one from the Alexandria database", "space_group": "Imma", "cell": {"a": 7.808, "b": 8.127, "c": 8.09}, "sites": [["Tl", "4e", 0, 0.25, 0.7418], ["Ti", "4c", 0.25, 0.25, 0.25], ["F", "4e", 0, 0.25, 0.2917], ["F", "8g", 0.25, 0.021, 0.25], ["F", "8i", 0.2129, 0.25, 0.0231]]}}, "notes_on_the_results": {"notes": ["Through its 8 F, Tl shares faces with 2 Tl, and corners with 8 Ti. Through its 6 F, Ti shares corners with 8 Tl and 2 Ti (Ti–F–Ti 156°).", "The crystal lies 23 meV per atom above another structure of this formula, one from our own calculations in space group I2_12_12_1. That structure has a formation energy of −3.244 eV per atom and 16.2 Å³ per atom, and is listed with 14 atoms in its primitive cell. On its own mesh of k-points, that structure's gap is 4.0 eV in r²SCAN.", "The relaxed crystal is itself among the listed phases, one from Alexandria.", "No moments survive from a start with parallel spins.", "The band gap is indirect, from Γ to the zone-boundary point k = (0, 0.5, 0.5). The least direct gap lies at Γ. Here k is in the reciprocal axes of the conventional cell."]}, "run_times": {"relaxation_and_ground_state": ["The learned potential PET-MAD, first guess at the structure, which DFT may not use (14 atoms): 14 s on 4 vCPUs (AMD EPYC).", "Our DFT code, r²SCAN single point, 2 runs (14 atoms): 6 s (3×3×3 k-mesh) and 11 s (45 k-points, spin-polarised) on 4 vCPUs (AMD EPYC).", "Our DFT code, r²SCAN relaxation (14 atoms, 45 k-points, 7 steps): 16 s on 4 vCPUs (AMD EPYC).", "Our DFT code, r²SCAN relaxation (14 atoms, 192 k-points, 2 steps): 8 s on 16 vCPUs (AMD EPYC).", "Our DFT code, r²SCAN single point with band energies, 2 runs (14 atoms, 32 k-points): 10 s (bands at 20 k-points) and 11 s (bands at 52 k-points) on 4 vCPUs (AMD EPYC).", "Our DFT code, r²SCAN+SOC single point with band energies (14 atoms, 3×3×3 k-mesh, bands at 9 k-points): 7 s on 16 vCPUs (AMD EPYC).", "Together these used 8.5 vCPU-minutes."]}}